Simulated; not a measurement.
{"formula": "Y3Mg3Rh2Ir", "space_group": "P-62m", "property": "Mössbauer parameters", "of": {"nucleus": "193Ir"}, "method": {"name": "r²SCAN", "program": "dft", "known_error": "These runs use's own PAW data, which differ from the ground state's."}, "notes": ["Spin–orbit coupling is left out, which can move the gradients at and beside Ir. In our tests it moved some heavy elements' by next to nothing, and Bi's in Bi₂Se₃ by over half."], "values": {"sites": {"Ir": {"isomer_shift_mm_per_s": 1.88, "quadrupole_splitting_mm_per_s": 0.58, "Vzz_1e21_V_per_m2": 3.74, "asymmetry": 0, "Vzz_axis": "along c"}}}, "structure": {"cell": {"a": 7.248, "c": 4.066}, "sites": [["Y", "3f", 0.409, 0, 0], ["Mg", "3g", 0.7571, 0, 0.5], ["Rh", "2d", "1/3", "2/3", 0.5], ["Ir", "1a", 0, 0, 0]], "relaxed_in": "r²SCAN", "starting_structure": "a calculated one from the Open Quantum Materials Database"}, "ground_state": {"method": "r²SCAN", "program": "dft", "energy_above_hull_meV_per_atom": 13, "magnetic_order": "none"}, "notes_on_the_results": {"notes": ["The parameters are for atoms at rest. Velocities are for the γ ray of 73 keV. The splitting has the sign of eQVzz, for the ground level's tabulated quadrupole moment Q of +751 mb (Stone, IAEA, INDC(NDS)-0833, 2021).", "At Ir, a coarser mesh of k-points changes the quadrupole splitting by 0.05 mm/s.", "By Löwdin's projections in the DFT code, Ir's d orbitals hold 8.62 electrons, and dxy + dx²−y² − (dxz + dyz)/2 − dz² is −0.09, with z along the axis of Vzz. These counts move charge from anions to cations, so they compare only between sites with like neighbours, and to about 0.03 electron. A positive imbalance makes Vzz more positive, but uneven p orbitals, which aren't counted, often outweigh it.", "The isomer shift is against Ir metal, from the density at the nucleus by a straight line that is fitted to the measured shifts of 7 sites. So few sites make the known error itself unsure, and five of them are complex ions, which we calculated in salts of our own choice."]}, "run_times": {"this_property": ["r²SCAN single point with electric field gradients (9 atoms, 2,880 k-points): 2.3 min on 4 vCPUs (Intel Xeon).", "r²SCAN single point with electric field gradients on a coarser k-mesh as a check (9 atoms, 1,296 k-points): 36 s on 4 vCPUs (Intel Xeon).", "r²SCAN single point (9 atoms, 588 k-points): 31 s on 4 vCPUs (AMD EPYC).", "Together these used 14 vCPU-minutes."]}}